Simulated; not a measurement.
{"material": "Al0.67Sc0.33N with Zn on 2.08% of the cation sites and Hf on 2.08% of the cation sites, stress-free", "series": ["Al0.67Sc0.33N with 1 X on cation sites and 1 Hf on cation sites, in a cell of 48 formula units, stress-free: the element X changes", "Al0.67Sc0.33N with 1 Zn on cation sites and 1 X on cation sites, in a cell of 48 formula units, stress-free: the element X changes", "Al0.67Sc0.33N with n Zn on cation sites and n Hf on cation sites, in a cell of 48 formula units, stress-free: the number n changes"], "method": "Plane-wave PAW DFT in our DFT code, with static nuclei, in a neutral periodic cell of 48 formula units, Al30Sc16HfZnN48. Structures were searched with the learned potential PET-MAD, which also proposed the steps, and relaxed on r²SCAN+rVV10's forces at the k-point (¼, ¼, ¼). Values in r²SCAN, PBEsol and LDA are each relaxed again in that functional, on its own lattice, and HSE06's are single points on the r²SCAN+rVV10 structures. Energies, gaps and charges are taken on four k-points that include Γ, after a search for lower electronic states, which also tries spin in the main method, and in the others if the gap is narrow. A gap is between the last filled and the first empty level there, a defect's included. The smooth cutoff is centred at 570 eV, or 510 eV in HSE06. The cell's size and c/a are free, and it keeps its hexagonal or cubic shape. The cations are in one fixed quasi-random arrangement. Coordinations are Hoppe's effective ones, with their weighted bond lengths. The layered structure is the wurtzite's own cell, relaxed with each column's mean buckling held at zero, so it needn't be a minimum. Rock salt and zinc blende have a quasi-random arrangement of their own. Two cells' levels are lined up by the mean electrostatic potential at their N atoms. There is no vibrational, surface or interface energy.", "known_errors": ["The checks against measurements give mean differences, for r²SCAN+rVV10 unless another method is named. Our marks were set beforehand. A value's is in brackets, and changes between compositions or stresses have to be within 50% of their size, with 80% going the right way.", "The lattice constant a, against AlScN and GaScN films: 0.8% off on 13 values (mark 1%); the changes are 31% off; 9 of 9 go the right way. This met our marks.", "The ratio c/a, against AlScN, AlBN, GaScN and ZnMgO films: 0.9% off on 20 values (mark 1.5%); the changes are 33% off; 12 of 12 go the right way. This met our marks.", "The HSE06 gap, against AlScN, AlBN, AlYN and ZnMgO films: 12% off on 13 values (mark 10%); the changes are 39% off; 7 of 8 go the right way. This missed our marks.", "The dopant's share past which rock salt is lower than wurtzite, against where it first appears in films: 33% off on 4 values (mark 25%). This missed our marks. It's 49% against 35 to 40% in AlScN, 37% against 58% in ZnMgO, and 19% against 30% in AlCrN.", "Other dopants weren't checked, nor the effects of vacancies or strain.", "VASP's r²SCAN+rVV10 differs by 1% on 7 energies (of 339 meV per formula unit on average).", "In undoped crystals, on 33 energies (of 350 meV per formula unit on average), the differences from the RPA are 3% for r²SCAN+rVV10, 5% for r²SCAN, 9% for PBEsol, 6% for LDA and 4% for HSE06.", "A doped cell's stress-free phases are searched twice, the second time harder. So a lower form may remain.", "Another quasi-random arrangement of the dopants changed 36 energies between phases by 5% on average, and 27 meV per formula unit at most."], "energy_over_the_wurtzite_phase_meV_per_formula_unit": {"layered hexagonal (held flat)": {"r²SCAN+rVV10": 67.6, "r²SCAN": 78.2, "PBEsol": 34.5, "LDA": 25.3, "HSE06": 66.2, "methods_agree_on_the_sign": "yes"}, "rock salt": {"r²SCAN+rVV10": 105.7, "r²SCAN": 151.7, "PBEsol": 33.5, "LDA": 11.4, "HSE06": 114.8, "methods_agree_on_the_sign": "yes"}, "zinc blende": {"r²SCAN+rVV10": 113.9, "r²SCAN": 112.1, "PBEsol": 108.4, "LDA": 113.2, "HSE06": 117.5, "methods_agree_on_the_sign": "yes"}}, "lowest_of_these": {"r²SCAN+rVV10": "wurtzite", "r²SCAN": "wurtzite", "PBEsol": "wurtzite", "LDA": "wurtzite", "HSE06": "wurtzite"}, "changes": {"from": "AlN with Sc on 33.3% of the cation sites, stress-free", "the layered hexagonal (held flat) phase's energy over the wurtzite phase's, in meV per formula unit": {"r²SCAN+rVV10": -8.0, "r²SCAN": -8.1, "PBEsol": -6.2, "LDA": -5.7, "HSE06": -7.9, "methods_agree_on_the_sign": "yes"}, "the rock salt phase's energy over the wurtzite phase's, in meV per formula unit": {"r²SCAN+rVV10": 3.8, "r²SCAN": 4.3, "PBEsol": 7.1, "LDA": 8.1, "HSE06": 5.8, "methods_agree_on_the_sign": "yes"}, "the zinc blende phase's energy over the wurtzite phase's, in meV per formula unit": {"r²SCAN+rVV10": 10.3, "r²SCAN": 10.0, "PBEsol": 9.5, "LDA": 10.0, "HSE06": 10.6, "methods_agree_on_the_sign": "yes"}, "the wurtzite phase's gap, in eV": {"r²SCAN+rVV10": -0.21, "r²SCAN": -0.22, "PBEsol": -0.15, "LDA": -0.16, "HSE06": -0.21, "methods_agree_on_the_sign": "yes"}, "the wurtzite phase's last filled and first empty levels, in eV": {"HSE06": [0.36, 0.16]}}, "phases": {"wurtzite": {"search": "PET-MAD relaxed 51 starts, of which 51 kept this phase, and r²SCAN+rVV10 refined 2.", "r²SCAN+rVV10": {"a_A": 3.277, "c_A": 4.996, "c_over_a": 1.525, "mean_u": 0.3965, "least_and_most_buckling_of_a_column_A": [0.33, 0.62], "volume_per_cation_site_A3": 23.23, "by_element": {"Al": {"coordination": 4.0, "bond_A": 1.907, "bader_charge_e": 2.49}, "Sc": {"coordination": 4.0, "bond_A": 2.076, "bader_charge_e": 1.88}, "Zn": {"coordination": 4.0, "bond_A": 2.039, "bader_charge_e": 1.07}, "Hf": {"coordination": 4.1, "bond_A": 2.07, "bader_charge_e": 2.35}, "N": {"coordination": 3.8, "bond_A": 1.951, "bader_charge_e": -2.26}}}, "r²SCAN": {"a_A": 3.279, "c_A": 5.016}, "PBEsol": {"a_A": 3.284, "c_A": 4.973}, "LDA": {"a_A": 3.261, "c_A": 4.915}, "gap_eV": {"r²SCAN+rVV10": 3.49, "r²SCAN": 3.53, "PBEsol": 3.04, "LDA": 2.98, "HSE06": 4.37}}, "layered hexagonal (held flat)": {"r²SCAN+rVV10": {"a_A": 3.439, "c_A": 4.307, "c_over_a": 1.253, "mean_u": 0.5, "least_and_most_buckling_of_a_column_A": [0.0, 0.0], "volume_per_cation_site_A3": 22.06, "by_element": {"Al": {"coordination": 4.5, "bond_A": 1.976, "bader_charge_e": 2.51}, "Sc": {"coordination": 4.8, "bond_A": 2.113, "bader_charge_e": 1.88}, "Zn": {"coordination": 4.3, "bond_A": 2.095, "bader_charge_e": 1.09}, "Hf": {"coordination": 4.9, "bond_A": 2.09, "bader_charge_e": 2.36}, "N": {"coordination": 4.5, "bond_A": 2.019, "bader_charge_e": -2.27}}}, "r²SCAN": {"a_A": 3.444, "c_A": 4.315}, "PBEsol": {"a_A": 3.444, "c_A": 4.295}, "LDA": {"a_A": 3.417, "c_A": 4.255}, "gap_eV": {"r²SCAN+rVV10": 2.01, "r²SCAN": 2.03, "PBEsol": 1.6, "LDA": 1.55, "HSE06": 2.83}, "last_filled_and_first_empty_levels'_shifts_from_the_wurtzite_phase_eV": {"HSE06": [0.98, -0.56]}}, "rock salt": {"search": "PET-MAD relaxed 51 starts, of which 51 kept this phase, and r²SCAN+rVV10 refined 2.", "r²SCAN+rVV10": {"a_A": 4.232, "volume_per_cation_site_A3": 18.94, "by_element": {"Al": {"coordination": 5.8, "bond_A": 2.074, "bader_charge_e": 2.52}, "Sc": {"coordination": 5.9, "bond_A": 2.165, "bader_charge_e": 1.89}, "Zn": {"coordination": 5.8, "bond_A": 2.171, "bader_charge_e": 1.16}, "Hf": {"coordination": 5.9, "bond_A": 2.14, "bader_charge_e": 2.42}, "N": {"coordination": 5.8, "bond_A": 2.103, "bader_charge_e": -2.28}}}, "r²SCAN": {"a_A": 4.238}, "PBEsol": {"a_A": 4.23}, "LDA": {"a_A": 4.194}, "gap_eV": {"r²SCAN+rVV10": 1.62, "r²SCAN": 1.64, "PBEsol": 1.18, "LDA": 1.09, "HSE06": 2.48}, "last_filled_and_first_empty_levels'_shifts_from_the_wurtzite_phase_eV": {"HSE06": [0.81, -1.08]}}, "zinc blende": {"search": "PET-MAD relaxed 51 starts, of which 51 kept this phase, and r²SCAN+rVV10 refined 2.", "r²SCAN+rVV10": {"a_A": 4.547, "volume_per_cation_site_A3": 23.5, "by_element": {"Al": {"coordination": 4.0, "bond_A": 1.911, "bader_charge_e": 2.48}, "Sc": {"coordination": 4.0, "bond_A": 2.074, "bader_charge_e": 1.86}, "Zn": {"coordination": 4.0, "bond_A": 2.049, "bader_charge_e": 1.04}, "Hf": {"coordination": 4.0, "bond_A": 2.039, "bader_charge_e": 2.29}, "N": {"coordination": 3.8, "bond_A": 1.955, "bader_charge_e": -2.24}}}, "r²SCAN": {"a_A": 4.554}, "PBEsol": {"a_A": 4.548}, "LDA": {"a_A": 4.51}, "gap_eV": {"r²SCAN+rVV10": 2.77, "r²SCAN": 2.81, "PBEsol": 2.38, "LDA": 2.37, "HSE06": 3.52}, "last_filled_and_first_empty_levels'_shifts_from_the_wurtzite_phase_eV": {"HSE06": [0.01, -0.84]}}}, "r²SCAN+rVV10_structure_of_the_wurtzite_phase": {"cell_A": [[9.83, 0.0, 0.0], [0.0, 11.351, 0.0], [0.0, 0.0, 9.992]], "fractional_positions": {"Al": "0.9992 0.0091 0.0024; 0.1661 0.2441 0.0018; 0.9985 0.1604 0.2514; 0.9943 0.0056 0.5040; 0.1527 0.2534 0.5030; 0.9975 0.1631 0.7544; 0.1659 0.4125 0.7572; 0.1592 0.9267 0.2558; 0.9964 0.4990 0.5079; 0.9983 0.6735 0.7434; 0.1612 0.9208 0.7508; 0.3331 0.1693 0.2625; 0.5067 0.4085 0.2576; 0.5108 0.2488 0.5000; 0.3391 0.4964 0.0091; 0.5018 0.7473 0.9996; 0.5097 0.9201 0.2584; 0.5125 0.7512 0.5055; 0.5035 0.9129 0.7472; 0.8327 0.2444 0.0028; 0.6686 0.1610 0.2578; 0.6730 0.9967 0.5043; 0.8324 0.2402 0.5026; 0.6714 0.1576 0.7493; 0.6594 0.4985 0.0018; 0.8366 0.9220 0.2580; 0.6698 0.5058 0.5029; 0.8298 0.7514 0.5082; 0.6688 0.6741 0.7547; 0.8389 0.9216 0.7472", "Sc": "0.1605 0.4098 0.2391; 0.9968 0.4979 0.9881; 0.1614 0.7557 0.0032; 0.1576 0.7544 0.4870; 0.3336 0.9991 0.0038; 0.5016 0.2520 0.0012; 0.3365 0.9990 0.4850; 0.3295 0.1657 0.7335; 0.4992 0.4178 0.7427; 0.3401 0.6725 0.2423; 0.3313 0.4941 0.4861; 0.3324 0.6689 0.7456; 0.6703 0.9977 0.9968; 0.8301 0.4106 0.2566; 0.8351 0.7564 0.9910; 0.6721 0.6703 0.2441", "Zn": "0.9934 0.6716 0.2572", "Hf": "0.8305 0.4105 0.7349", "N": "0.9973 0.0027 0.1939; 0.1658 0.2300 0.1928; 0.9949 0.1666 0.4427; 0.1446 0.4116 0.4463; 0.0011 0.0045 0.6931; 0.1446 0.2562 0.6931; 0.9990 0.1721 0.9451; 0.1810 0.4077 0.9527; 0.9910 0.5029 0.1902; 0.1652 0.7662 0.2136; 0.9814 0.6577 0.4653; 0.1490 0.9313 0.4423; 0.0075 0.5039 0.7070; 0.1554 0.7604 0.7017; 0.0005 0.6668 0.9299; 0.1545 0.9299 0.9412; 0.3380 0.0034 0.2247; 0.5022 0.2440 0.2131; 0.3306 0.1863 0.4580; 0.5204 0.4108 0.4506; 0.3340 0.9856 0.6974; 0.5182 0.2421 0.6908; 0.3255 0.1705 0.9414; 0.4985 0.4258 0.9480; 0.3469 0.4883 0.2054; 0.5062 0.7685 0.1867; 0.3486 0.6744 0.4559; 0.5205 0.9098 0.4468; 0.3177 0.4921 0.6927; 0.5146 0.7542 0.6941; 0.3402 0.6593 0.9641; 0.5001 0.9030 0.9354; 0.6700 0.0020 0.2068; 0.8328 0.2346 0.1935; 0.6701 0.1610 0.4482; 0.8313 0.4110 0.4767; 0.6689 0.9966 0.6973; 0.8335 0.2313 0.6915; 0.6766 0.1697 0.9373; 0.8145 0.4058 0.9424; 0.6567 0.4910 0.1907; 0.8357 0.7689 0.1949; 0.6710 0.6669 0.4534; 0.8364 0.9173 0.4519; 0.6697 0.5169 0.6918; 0.8318 0.7558 0.7029; 0.6577 0.6590 0.9465; 0.8489 0.9299 0.9337"}}, "run_times": ["one phase's search with PET-MAD, and its r²SCAN+rVV10 relaxations in our DFT code, 6 runs (96 atoms): 125 to 198 s each on 8 vCPUs (AMD EPYC, AMD EPYC 9755, Intel Xeon).", "one route's r²SCAN+rVV10 relaxations and elastic bands in our DFT code, with starts and steps from PET-MAD (96 atoms): 638 s on 8 vCPUs (AMD EPYC 9755).", "r²SCAN+rVV10 single points in our DFT code, with a search for lower electronic states and Bader charges (96 atoms): 824 s on 8 vCPUs (AMD EPYC 9755).", "the phases, bands and saddle relaxed again in r²SCAN, in our DFT code, with steps from PET-MAD (96 atoms): 505 s on 8 vCPUs (AMD EPYC 9755).", "r²SCAN single points in our DFT code, with a search for lower electronic states (96 atoms): 286 s on 8 vCPUs (AMD EPYC 9755).", "the phases, bands and saddle relaxed again in PBEsol, in our DFT code, with steps from PET-MAD (96 atoms): 473 s on 8 vCPUs (AMD EPYC 9755).", "PBEsol single points in our DFT code, with a search for lower electronic states (96 atoms): 95 s on 8 vCPUs (AMD EPYC 9755).", "the phases, bands and saddle relaxed again in LDA, in our DFT code, with steps from PET-MAD (96 atoms): 547 s on 8 vCPUs (AMD EPYC 9755).", "LDA single points in our DFT code, with a search for lower electronic states (96 atoms): 70 s on 8 vCPUs (AMD EPYC 9755).", "HSE06 single points in our DFT code, with a search for lower electronic states (96 atoms): 41 s on one H100."]}